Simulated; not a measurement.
{"formula": "K3Ag2SnCl9", "space_group": "P-3m1", "property": "electric field gradients and quadrupole couplings", "method": {"name": "r²SCAN+rVV10", "program": "dft", "known_error": "In our tests on 74 crystals, 83 quadrupole couplings of various elements lay typically 10% from the measured ones, and within 25% four times in five, though small ones can be far off."}, "notes": ["The gradients are for atoms at rest. Vzz is the tensor's principal value of largest size. A coupling is the size of eQVzz/h, for the isotope's tabulated quadrupole moment Q (Stone, IAEA, INDC(NDS)-0833, 2021). A site's number counts its element's sites in the structure's order.", "Spin–orbit coupling is left out, which can move the gradients at and beside Sn. In our tests it moved some heavy elements' by next to nothing, and Bi's in Bi₂Se₃ by over half.", "The remaining notes are on the crystal's structure and ground state.", "r²SCAN+rVV10 puts Cu's and Ag's filled d levels too high, so such a compound's gap is typically 1 to 2 eV too narrow, and can close."], "values": {"sites": {"K1": {"Vzz_1e21_V_per_m2": 0.65, "asymmetry": 0.0, "isotope": "39K", "quadrupole_coupling_size_MHz": 0.953, "highest_NQR_line_MHz": 0.477}, "K2": {"Vzz_1e21_V_per_m2": -0.54, "asymmetry": 0.0, "isotope": "39K", "quadrupole_coupling_size_MHz": 0.783, "highest_NQR_line_MHz": 0.392}, "Ag": {"Vzz_1e21_V_per_m2": 1.37, "asymmetry": 0.0}, "Sn": {"Vzz_1e21_V_per_m2": -0.16, "asymmetry": 0.0}, "Cl1": {"Vzz_1e21_V_per_m2": 8.61, "asymmetry": 0.02, "Vzz_axis": "towards a neighbouring Ag", "isotope": "35Cl", "quadrupole_coupling_size_MHz": 17.0, "highest_NQR_line_MHz": 8.5}, "Cl2": {"Vzz_1e21_V_per_m2": 18.4, "asymmetry": 0.02, "Vzz_axis": "along its bonds to Ag and Sn", "isotope": "35Cl", "quadrupole_coupling_size_MHz": 36.4, "highest_NQR_line_MHz": 18.2}}}, "structure": {"cell": {"a": 7.283, "c": 8.987}, "sites": [["K", "1a", 0, 0, 0], ["K", "2d", "1/3", "2/3", 0.2656], ["Ag", "2d", "1/3", "2/3", 0.8335], ["Sn", "1b", 0, 0, 0.5], ["Cl", "3e", 0.5, 0, 0], ["Cl", "6i", 0.1591, 0.8409, 0.6601]], "relaxed_in": "r²SCAN+rVV10", "starting_structure": "a calculated one from the Alexandria database"}, "ground_state": {"method": "r²SCAN+rVV10", "program": "dft", "energy_above_hull_meV_per_atom": 70, "magnetic_order": "none"}, "notes_on_the_results": {"notes": ["By Löwdin's projections, Cl1's p orbital along the axis of Vzz holds 1.81 electrons, and the two across it 1.95 each on average; Cl2's p orbital along the axis of Vzz holds 1.62 electrons, and the two across it 1.95 each on average. These counts move charge from anions to cations, so they compare only between sites with like neighbours, and to about 0.03 electron. In our tests such counts followed large changes of a gradient, but not always those of about 10%.", "At K1, K2, Ag and Sn, a coarser mesh of k-points may change the gradient by up to a quarter, or by 0.04 × 10²¹ V/m² where it is small.", "The remaining notes are on the crystal's structure and ground state.", "Spin–orbit coupling takes the ground state's density of states at the Fermi level from 0.03 to 0.10 per eV per atom."]}, "run_times": {"this_property": ["r²SCAN+rVV10 single point with electric field gradients, 2 runs (15 atoms): 9 s (288 k-points) and 21 s (525 k-points) on 16 vCPUs (Intel Xeon).", "r²SCAN+rVV10 single point (15 atoms, 288 k-points): 13 s on 16 vCPUs (Intel Xeon).", "Together these used 11 vCPU-minutes."]}}